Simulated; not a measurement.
{"material": "amorphous SiO₂/largely crystalline HfO₂ with an oxide layer of 50% Li and 50% Mg", "family": "dipole layers between amorphous silica and largely crystalline hafnia", "design": {"dopant": "Li", "codopant": "Mg", "share": 50}, "added_cations_1e14_per_cm2": {"Li": 3.63, "Mg": 3.63}, "method": "Learned potentials made this structure. NEP89 quenched the two films, and PET-MAD relaxed them, and then, with every mass set to 25 u, melted the middle of the stack at 5000 K, held it at 3200 K for 4.5 ps, cooled it to 1400 K in 9 ps and then to 100 K, and relaxed it. r²SCAN at 500 eV (PAW, Γ point, dipole correction) then relaxed it for up to 12 steps, towards 0.12 eV/Å. Atoms tagged 0 stayed where the potentials put them, and those tagged 2 moved as one body. The undoped stacks' and crystalline oxides' values were calculated beforehand in the DFT code, with the same PAW files. A threshold shift is the vacuum step of a blank, which is the same stack with a layer of HfO₂, less this stack's.", "check_against_measurements": "This method missed its check: for six elements, differences between mean shifts were 0.32 V off, where 0.25 was allowed and predicting no change gives 0.44. That supports a large change's direction, and not its size. The other quantities are unchecked. No measured shift was compared for Li.", "limits": "There is no silicon channel, gate metal or fixed charge, and the layer was put at the interface by hand. The potentials have no explicit long-range electrostatics. PET-MAD's energies favour large dipoles more than r²SCAN's do, so it probably exaggerates differences between layers. The slab's free faces can set its gap. The melt's height is fixed by an assumed volume for each oxide, which the added thickness mostly repeats.", "note": "This is one small glass. Its step scatters from glass to glass by 0.6 to 1.2 V, depending on the layer, so only the mean of many is a prediction. A state's shares are as the DFT code divides it among the atoms, and another division would give other shares.", "zero_of_the_shifts": "The blank only adds HfO₂ to HfO₂, which should shift nothing, yet its vacuum step lies 0.26 ± 0.05 V from that of the stack with no layer, for an unknown cause. So the zero of these shifts is unsure by about that much, and those from the blank were mostly more negative than the measured ones.", "threshold_shift_of_all_cells_V": {"mean": -0.678, "standard_error": 0.085, "cells": 128, "mean_from_the_stack_with_no_layer": -0.414}, "r2SCAN": {"vacuum_step_hafnia_less_silica_eV": -3.015, "slab_gap_eV": 2.853, "highest_filled_state_shares": {"O": 0.93, "Si": 0.03, "Hf": 0.0, "Mg": 0.0, "Li": 0.03}, "lowest_empty_state_shares": {"O": 0.41, "Si": 0.0, "Hf": 0.58, "Mg": 0.01, "Li": 0.0}, "threshold_shift_V": 1.371, "largest_force_left_eV_per_angstrom": 0.112, "dopants": {"Li": {"effective_coordination_number": 2.58, "oxygen_bond_angstrom": 1.942, "share_of_its_oxygens_on_Si": 0.67, "share_of_its_oxygens_on_Hf": 0.44}, "Mg": {"effective_coordination_number": 4.3, "oxygen_bond_angstrom": 1.999, "share_of_its_oxygens_on_Si": 0.35, "share_of_its_oxygens_on_Hf": 0.82}}, "Si_O_Si_bridges": 41, "oxygens_on_one_Si": 14, "O_O_bonds": 0}, "structure_from_the_learned_potentials": {"cell_angstrom": [10.5, 10.5, 28.0], "elements": "O Si Si O O Si Si O O Si O O Si O O O O O Si O O O O O O O O O Si O O Si O O O Si Si O O O Si O O O Si O O Si O O Si Si Si O Si O O O O Si O O Si Si Si O Si Si O O O O O O Hf O Hf Hf O O O O Hf Hf O Hf O O O O O O Hf Hf O O Hf Hf O O Hf O O Hf Hf O O O O Hf Hf O O Hf O O Hf O O O O O Hf O O Hf O Hf O Hf O O O O Hf O O O Hf O O O O Hf O Mg Li O Mg Li O O Li O Mg Mg Li O", "tags": "01110100000101101000111101010101000000001111011110100011100101011101100111221122212122111222121122112212222111121121112212121211122222121122112111111111111111", "positions_angstrom": [[0.079, 10.281, 7.765], [9.598, 5.408, 15.346], [0.292, 6.136, 11.437], [0.743, 3.68, 9.867], [1.404, 2.57, 7.561], [6.869, 3.48, 9.186], [5.028, 10.358, 7.129], [2.867, 2.865, 5.451], [10.083, 4.404, 7.785], [9.795, 4.608, 6.173], [2.537, 8.238, 8.534], [0.637, 5.636, 15.006], [1.362, 2.436, 5.94], [0.598, 10.095, 12.778], [6.301, 9.695, 11.171], [9.0, 10.304, 5.606], [9.206, 5.843, 11.091], [5.268, 10.115, 8.708], [1.043, 3.939, 8.361], [8.203, 4.44, 5.822], [8.624, 9.392, 9.655], [8.062, 2.818, 10.077], [10.325, 2.621, 11.93], [0.867, 8.993, 10.306], [4.459, 1.349, 6.826], [2.811, 8.94, 12.23], [0.972, 0.906, 5.549], [7.242, 7.448, 10.184], [0.024, 10.211, 6.128], [4.367, 4.364, 12.064], [4.045, 9.175, 6.596], [4.315, 2.936, 11.266], [6.815, 3.069, 7.605], [0.403, 8.743, 5.606], [2.076, 5.134, 7.966], [9.358, 0.05, 8.817], [3.682, 5.298, 8.188], [0.218, 3.483, 5.413], [10.279, 6.094, 5.724], [7.656, 1.917, 5.486], [7.695, 5.922, 10.463], [0.525, 7.446, 12.35], [1.035, 4.859, 12.127], [2.642, 2.759, 11.242], [0.621, 7.326, 6.346], [7.352, 5.052, 9.132], [4.866, 1.585, 11.832], [7.667, 8.874, 10.87], [8.378, 8.673, 12.315], [2.228, 7.192, 6.136], [1.239, 8.882, 11.912], [4.264, 2.882, 6.297], [7.805, 0.562, 6.351], [8.265, 0.832, 7.896], [9.073, 1.943, 11.028], [4.209, 5.471, 9.725], [5.412, 3.091, 9.919], [6.435, 10.212, 6.347], [4.238, 3.925, 7.554], [4.942, 5.622, 11.208], [4.31, 6.599, 7.435], [4.643, 7.122, 11.655], [3.308, 7.849, 7.145], [1.162, 3.413, 11.378], [1.134, 7.818, 9.202], [9.899, 1.042, 9.973], [7.058, 3.302, 6.034], [0.47, 9.962, 14.403], [6.549, 5.357, 11.462], [5.545, 3.432, 5.418], [0.199, 7.421, 7.931], [8.163, 1.366, 12.203], [9.965, 7.114, 18.935], [9.362, 5.294, 17.002], [4.204, 3.648, 21.061], [0.322, 3.65, 22.536], [5.418, 8.692, 18.402], [8.018, 8.428, 14.254], [5.619, 5.402, 20.578], [3.089, 5.397, 20.773], [2.763, 0.146, 22.584], [6.751, 3.747, 17.824], [6.867, 1.896, 22.162], [0.304, 5.205, 18.466], [8.341, 5.398, 20.774], [6.868, 8.896, 22.162], [1.82, 5.971, 17.423], [2.019, 8.632, 17.186], [6.97, 1.118, 17.478], [8.013, 7.146, 22.586], [5.572, 3.65, 22.534], [5.616, 1.9, 20.576], [7.979, 2.963, 16.406], [1.618, 8.895, 22.163], [4.638, 9.379, 16.668], [1.484, 3.466, 18.038], [1.618, 5.396, 22.164], [4.205, 7.148, 21.063], [0.765, 8.417, 14.785], [8.859, 4.041, 14.865], [1.618, 1.897, 22.162], [0.322, 0.15, 22.535], [4.336, 1.528, 16.695], [9.455, 3.647, 21.062], [9.454, 7.149, 21.062], [0.321, 7.152, 22.538], [0.367, 1.901, 20.578], [1.642, 0.441, 18.263], [9.692, 0.15, 18.965], [1.885, 7.118, 15.672], [5.691, 5.438, 18.339], [3.09, 8.896, 20.774], [9.595, 3.597, 19.01], [0.227, 1.953, 18.466], [8.013, 0.146, 22.584], [9.412, 10.245, 14.729], [2.84, 10.482, 16.777], [4.367, 3.719, 18.894], [2.763, 7.144, 22.586], [3.09, 1.899, 20.773], [9.623, 8.832, 17.083], [8.34, 8.898, 20.774], [4.496, 8.394, 13.187], [2.764, 3.646, 22.587], [4.371, 7.161, 18.94], [9.454, 0.148, 21.06], [5.309, 10.22, 13.874], [5.425, 1.955, 18.418], [4.609, 0.115, 18.958], [4.203, 0.148, 21.061], [5.571, 0.152, 22.534], [0.369, 5.402, 20.579], [8.34, 1.898, 20.772], [5.571, 7.151, 22.537], [0.427, 9.031, 18.461], [0.368, 8.901, 20.578], [3.545, 7.351, 14.621], [6.237, 7.631, 14.018], [6.868, 5.396, 22.163], [5.618, 8.9, 20.579], [6.796, 7.194, 17.997], [7.24, 9.465, 15.87], [8.014, 3.646, 22.586], [5.877, 0.387, 15.644], [8.717, 6.779, 15.137], [8.628, 7.212, 17.311], [8.94, 2.417, 13.589], [1.111, 6.452, 10.075], [6.385, 0.703, 12.484], [5.39, 0.695, 10.097], [1.622, 0.304, 15.25], [9.555, 1.857, 16.809], [5.162, 8.645, 9.844], [7.034, 1.942, 15.008], [8.769, 10.499, 16.651], [3.074, 4.416, 17.475], [5.162, 6.486, 15.242], [4.628, 5.401, 16.742]]}, "structure_after_r2SCAN": {"cell_angstrom": [10.5, 10.5, 28.0], "elements": "O Si Si O O Si Si O O Si O O Si O O O O O Si O O O O O O O O O Si O O Si O O O Si Si O O O Si O O O Si O O Si O O Si Si Si O Si O O O O Si O O Si Si Si O Si Si O O O O O O Hf O Hf Hf O O O O Hf Hf O Hf O O O O O O Hf Hf O O Hf Hf O O Hf O O Hf Hf O O O O Hf Hf O O Hf O O Hf O O O O O Hf O O Hf O Hf O Hf O O O O Hf O O O Hf O O O O Hf O Mg Li O Mg Li O O Li O Mg Mg Li O", "tags": "01110100000101101000111101010101000000001111011110100011100101011101100111221122212122111222121122112212222111121121112212121211122222121122112111111111111111", "positions_angstrom": [[0.079, 10.281, 7.765], [9.525, 5.147, 15.346], [0.308, 6.062, 11.414], [0.771, 3.653, 9.869], [1.404, 2.57, 7.561], [6.874, 3.441, 9.189], [5.028, 10.358, 7.129], [2.867, 2.865, 5.451], [10.083, 4.404, 7.785], [9.795, 4.608, 6.173], [2.537, 8.238, 8.534], [0.559, 5.394, 15.0], [1.362, 2.436, 5.94], [0.555, 9.968, 12.851], [6.314, 9.64, 11.168], [9.0, 10.304, 5.606], [9.223, 5.753, 11.085], [5.268, 10.115, 8.708], [1.043, 3.939, 8.361], [8.203, 4.44, 5.822], [8.645, 9.4, 9.699], [8.048, 2.78, 10.108], [10.347, 2.569, 11.932], [0.871, 8.955, 10.329], [4.459, 1.349, 6.826], [2.775, 8.847, 12.297], [0.972, 0.906, 5.549], [7.297, 7.407, 10.165], [0.024, 10.211, 6.128], [4.389, 4.317, 12.066], [4.045, 9.175, 6.596], [4.342, 2.883, 11.275], [6.815, 3.069, 7.605], [0.403, 8.743, 5.606], [2.076, 5.134, 7.966], [9.358, 0.05, 8.817], [3.682, 5.298, 8.188], [0.218, 3.483, 5.413], [10.279, 6.094, 5.724], [7.656, 1.917, 5.486], [7.717, 5.876, 10.456], [0.5, 7.365, 12.343], [1.079, 4.806, 12.11], [2.671, 2.696, 11.251], [0.621, 7.326, 6.346], [7.358, 5.008, 9.135], [4.922, 1.556, 11.88], [7.682, 8.826, 10.886], [8.323, 8.549, 12.362], [2.228, 7.192, 6.136], [1.211, 8.8, 11.931], [4.264, 2.882, 6.297], [7.805, 0.562, 6.351], [8.265, 0.832, 7.896], [9.083, 1.905, 11.032], [4.218, 5.443, 9.724], [5.413, 3.056, 9.924], [6.435, 10.212, 6.347], [4.238, 3.925, 7.554], [4.959, 5.566, 11.193], [4.31, 6.599, 7.435], [4.645, 7.06, 11.654], [3.308, 7.849, 7.145], [1.188, 3.354, 11.372], [1.14, 7.798, 9.201], [9.92, 1.044, 9.957], [7.058, 3.302, 6.034], [0.403, 9.737, 14.458], [6.566, 5.334, 11.464], [5.545, 3.432, 5.418], [0.199, 7.421, 7.931], [8.197, 1.264, 12.199], [9.901, 6.82, 18.961], [9.311, 5.019, 17.009], [4.161, 3.347, 21.086], [0.279, 3.35, 22.561], [5.368, 8.4, 18.41], [7.947, 8.185, 14.275], [5.576, 5.102, 20.604], [3.047, 5.097, 20.798], [2.721, -0.154, 22.609], [6.682, 3.478, 17.813], [6.824, 1.596, 22.187], [0.242, 4.917, 18.475], [8.298, 5.098, 20.799], [6.825, 8.596, 22.187], [1.743, 5.674, 17.421], [1.959, 8.344, 17.211], [6.916, 0.843, 17.522], [7.97, 6.846, 22.61], [5.53, 3.35, 22.559], [5.574, 1.6, 20.601], [7.932, 2.687, 16.416], [1.576, 8.595, 22.188], [4.574, 9.091, 16.697], [1.426, 3.17, 18.065], [1.575, 5.096, 22.189], [4.162, 6.847, 21.088], [0.702, 8.185, 14.81], [8.805, 3.764, 14.883], [1.575, 1.596, 22.187], [0.28, -0.15, 22.56], [4.277, 1.25, 16.736], [9.412, 3.347, 21.087], [9.412, 6.849, 21.087], [0.279, 6.852, 22.563], [0.325, 1.601, 20.603], [1.577, 0.141, 18.319], [9.618, -0.147, 18.988], [1.815, 6.865, 15.667], [5.618, 5.15, 18.34], [3.048, 8.596, 20.799], [9.541, 3.306, 19.036], [0.167, 1.664, 18.485], [7.971, -0.154, 22.609], [9.345, 10.009, 14.792], [2.782, 10.196, 16.841], [4.308, 3.44, 18.916], [2.72, 6.844, 22.611], [3.047, 1.599, 20.798], [9.579, 8.539, 17.1], [8.297, 8.598, 20.799], [4.435, 8.228, 13.221], [2.721, 3.346, 22.612], [4.318, 6.878, 18.963], [9.411, -0.152, 21.086], [5.296, 10.033, 13.885], [5.368, 1.675, 18.437], [4.547, -0.176, 18.988], [4.16, -0.152, 21.086], [5.529, -0.149, 22.559], [0.326, 5.102, 20.604], [8.297, 1.598, 20.797], [5.529, 6.85, 22.562], [0.364, 8.74, 18.483], [0.326, 8.6, 20.603], [3.468, 7.128, 14.626], [6.17, 7.418, 14.058], [6.826, 5.096, 22.188], [5.576, 8.6, 20.604], [6.735, 6.9, 18.019], [7.172, 9.195, 15.924], [7.971, 3.346, 22.611], [5.818, 0.118, 15.68], [8.629, 6.51, 15.152], [8.566, 6.924, 17.321], [9.035, 2.148, 13.624], [1.123, 6.422, 10.062], [6.408, 0.601, 12.533], [5.408, 0.659, 10.12], [1.553, 0.053, 15.342], [9.502, 1.579, 16.84], [5.212, 8.645, 9.814], [6.992, 1.65, 15.038], [8.703, 10.222, 16.709], [3.003, 4.121, 17.46], [5.064, 6.207, 15.196], [4.56, 5.121, 16.75]]}, "run_times": ["melt and quench of 2 cells with the learned potential PET-MAD, 64 runs (158 atoms): 2,810 to 4,881 s each on 4 vCPUs (AMD EPYC, Intel Xeon).", "r²SCAN relaxation, 128 runs (158 atoms): 86 to 916 s each on 16 vCPUs (AMD EPYC, Intel Xeon).", "HSE06 single point, 4 runs (158 atoms): 367 to 1,049 s each on 16 vCPUs (AMD EPYC, Intel Xeon)."]}